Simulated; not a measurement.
{"formula": "AgZn2InTe4", "space_group": "I-42m", "property": "point defect", "of": {"defect": "Ag vacancy"}, "method": {"name": "HSE06 supercell at one k-point, with the atoms held where r²SCAN+rVV10 left them after a search in PBEsol, and corrected for its size", "program": "VASP 6.6.1, with our DFT code for the band gap and the permittivities, and pydefect 0.10.1 for the correction"}, "notes": ["Charges from +1 to −1 were calculated, in a supercell of 48 atoms whose images lie 11.7 Å apart. There, at one mean-value k-point, away from Γ, VASP relaxed six defect structures with PBEsol, and then, with r²SCAN+rVV10, the best at each charge that the defect held. A relaxation stops, often at its first step in the second functional, once it is predicted to gain under 4 meV more in the first or 8 meV in the second, and that gain is counted. One that runs out of steps may have up to 50 meV left. The size correction (after Kumagai and Oba) uses a static permittivity of 11.1 to 11.4 by axis.", "A shallow level's depth isn't the hybrid's own, since the model takes its mass and permittivity from the study in r²SCAN.", "The remaining notes are on the crystal's structure and ground state.", "r²SCAN+rVV10 puts Cu's and Ag's filled d levels too high, so such a compound's gap is typically 0.6 to 1.1 eV too narrow, and can close.", "With spin–orbit coupling a gap in r²SCAN+rVV10 is usually too narrow, so it needn't be nearer the real one than the gap without."], "caution": "Some of these results are doubtful; see the notes after them.", "values": {"host_band_gap_eV": 1.53, "stable_charges": [0, -1], "transition_levels": [{"charges": "0/-1", "above_valence_band_eV": 0.05, "below_conduction_band_eV": 1.48, "kind": "shallow acceptor"}]}, "structure": {"cell": {"a": 6.259, "c": 12.526}, "sites": [["Ag", "2a", 0, 0, 0], ["Zn", "4d", 0, 0.5, 0.25], ["In", "2b", 0, 0, 0.5], ["Te", "8i", 0.2472, 0.2472, 0.1335]], "relaxed_in": "r²SCAN+rVV10", "starting_structure": "a calculated one from the Materials Project"}, "ground_state": {"method": "r²SCAN+rVV10", "program": "our DFT code", "energy_above_hull_meV_per_atom": 10, "magnetic_order": "none"}, "notes_on_the_results": {"notes": ["VASP then ran HSE06 on two of the defect's structures and on the perfect cell, with the atoms held. Those are the states that were stable in r²SCAN or might become so, and the hybrid hasn't tested any other charge. The valence-band top is the perfect cell's highest level, moved by r²SCAN's step from its k-point to the true top, and the gap of 1.5 eV is HSE06's by our DFT code. These values leave out spin–orbit coupling, which narrows the ground state's gap by 0.24 eV.", "As the Fermi level rises through the gap, the defect's charge goes from 0 to −1. (0/−1) is shallow: no deeper state of its hole was found, and a hydrogen-like model with a calculated band mass of 0.5 free-electron masses binds it by roughly 0.054 eV. No positive state was found to be stable in the gap.", "Counting from the valence-band top, the study from r²SCAN+rVV10's energies, in the same gap, has (0/−1) shallow, about 0.054 eV from the valence-band top by a hydrogen-like model.", "At a charge of −1, its 4 nearest Te (at first 2.75 Å away) move about 0.2 Å inwards.", "In HSE06 some of the charge is in a band at a charge of 0, so that state is left out.", "These further numbers aren't settled. A state at a charge of 0 isn't counted, since some of the charge is in a band. If it is counted, then by HSE06's own states, at 0 and −1, (0/−1) lies 0.06 eV inside the valence band. The energy of so spread a hole depends on the cell. At its one k-point, the perfect crystal's highest filled level lies 0.29 eV below the valence-band top, and the hole gains up to 0.09 eV by exchange with itself."], "on_the_method": {"known_error": "This sort of defect wasn't checked systematically, but donors' levels deeper than 0.1 eV were 0.3 eV from measured ones on average, and anion vacancies' 0.5 eV."}}, "run_times": {"this_property": ["Our DFT code, r²SCAN single point, 2 runs (8 atoms): 7 s (36 k-points) and 28 s (147 k-points) on 4 vCPUs.", "Our DFT code, r²SCAN single point with band energies, 2 runs (8 atoms, 36 k-points): 11 s (bands at 10 k-points) and 14 s (bands at 39 k-points) on 4 vCPUs (Intel Xeon 6975P-C).", "Our DFT code, HSE06 single point with band energies (8 atoms, 75 k-points, bands at 3 k-points): 88 s on 16 vCPUs (AMD EPYC).", "Our DFT code, r²SCAN single point with band energies (8 atoms, 75 k-points, bands at 4 k-points): 11 s on 4 vCPUs (AMD EPYC).", "Our DFT code, r²SCAN DFPT Γ-point phonons, permittivity and Born charges with their ground state (8 atoms, 5×5×5 k-mesh, 7×7×7 k-mesh for the density and further k-points of its own for the field's response): 1.7 min on 16 vCPUs (AMD EPYC).", "pydefect, finite-size charge corrections, 6 runs: 2 to 3 s each on 4 vCPUs (AMD EPYC), summing to 13 s.", "Its runs, timed or not, include those on the perfect crystal, and the semilocal search for the defect's structures."]}}